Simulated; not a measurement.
{"formula": "TbTl3", "space_group": "Pm-3m", "property": "relaxed structure and formation energy", "method": {"name": "r²SCAN", "program": "our DFT code", "known_error": "On compounds of trivalent lanthanides with 4f in the core in our tests, it missed measured volumes by 1.5% and five formation enthalpies by 0.1 eV per atom on average. Its competing phases and elements may have used one too. Put on one zero, their energies agreed within 0.13 meV per atom in nine of ten, but about one magnetic run in fifty ended in another state."}, "notes": ["A learned potential took the relaxation's first steps, and DFT finished it. No distortion of lower symmetry was looked for, except any that an order of spins or orbitals brings, so the crystal may be unstable against one.", "The values with spin–orbit coupling rest on a further run, with no atom moved. All the others leave it out. In our tests on six compounds, our DFT code and VASP differed by 0.01 eV per atom on average in the coupling's effect on the formation energy. The coupling's change in the states at the Fermi level is from a coarse mesh of k-points, which in our tests left it up to 0.06 per eV per atom off.", "The hull is built from a list of measured and predicted phases of these elements, in the same method. Most of those were relaxed by a learned potential and then loosely by DFT, which in a few left the potential's cell as it was.", "The states at the Fermi level are averaged over about 0.1 eV.", "Tb is calculated as trivalent, with its 4f electrons held in the core, so their moment and levels are left out. Its PAW file is pslibrary's, regenerated with an added f projector that was set by agreement with VASP.", "Its values with spin–orbit coupling are our DFT code's without it, plus the changes that VASP finds in r²SCAN, since our DFT code can't add it with our PAW files that hold 4f electrons in the core."], "caution": "Some of these results are doubtful; see the notes after them.", "structure": {"cell": {"a": 4.726}, "sites": [["Tb", "1a", 0, 0, 0], ["Tl", "3c", 0, 0.5, 0.5]], "relaxed_in": "r²SCAN", "before_relaxation": {"source": "a measured one from the Crystallography Open Database", "space_group": "Pm-3m", "cell": {"a": 4.682}, "sites": [["Tb", "1a", 0, 0, 0], ["Tl", "3c", 0, 0.5, 0.5]]}}, "values": {"formation_energy_eV_per_atom": -0.314, "energy_above_hull_meV_per_atom": 0, "band_gap_eV": 0.0, "states_at_fermi_level_per_eV_per_atom": 0.47, "unenhanced_sommerfeld_coefficient_mJ_per_K2_per_mol_of_atoms": 1.1, "density_g_per_cm3": 12.14, "volume_Å3_per_atom": 26.39, "magnetic_order_without_4f_moments": "none", "formation_energy_with_spin_orbit_eV_per_atom": -0.345, "band_gap_with_spin_orbit_eV": 0.0, "states_at_fermi_level_with_spin_orbit_per_eV_per_atom": 0.56, "dimensions_of_bonding": 3, "is_polar": false, "nearest_neighbours_Å": {"Tb–Tl": 3.34}, "neighbours": {"Tb": "12 Tl at 3.34 Å [cuboctahedron]", "Tl": "4 Tb at 3.34 Å and 8 Tl at 3.34 Å [cuboctahedron]"}, "lowest_mixture_of_other_formulas": [{"formula": "TbTl2", "space_group": "Cmmm", "share_of_atoms": 0.75, "formation_energy_eV_per_atom": -0.381, "structure_is_from": "OQMD"}, {"formula": "Tl", "share_of_atoms": 0.25}], "energy_above_that_mixture_meV_per_atom": -29}, "measured": ["Measured at an unlisted temperature: a = 4.682 Å (Saccone et al., Journal of the Less-Common Metals 136, 249, 1988; COD 1540875). The relaxed volume is 2.9% larger.", "Measured: formation enthalpy -34.08 kcal/mol, or -0.3695 eV/atom (AuCu3 type, 298 K, DTA).", "Measured: formation enthalpy -34.08 kcal/mol (AuCu3 type, 298 K, DTA).", "Measured: volume 25.61 Å³/atom (diffraction).", "Measured: volume 25.66 Å³/atom (diffraction)."], "notes_on_the_results": {"notes": ["The formation energy is relative to hcp Tb (with weak ferromagnetic 5d moments in r²SCAN; another order or stacking of that metal may lie slightly lower) and hcp Tl.", "Learned potentials relaxed some other structures of this formula and put them higher, and DFT didn't calculate them, so one may still be lower. The nearest is in space group R-3m, and is estimated to lie about 20 meV per atom higher.", "The relaxed crystal is itself among the listed phases, one from the Materials Project, and the Materials Project or the COD lists a sample in its space group.", "Formation energies here have false steps from one lanthanide to the next. The energy above the hull mostly cancels these steps. These calculations overstate the lanthanides' contraction. In our r²SCAN tests against measured cells, insulators' volumes were typically 2% too large with Pr or Nd and 1 to 2% too small with Dy to Tm, against 0.5% too large with Y, La or Lu.", "No lower state came from starting with parallel or opposed spins."]}, "run_times": {"relaxation_and_ground_state": ["Our DFT code, r²SCAN single point, 8 runs: from 4 s (4 atoms, 500 k-points, light settings) to 10 s (8 atoms, 250 k-points, spin-polarised, light settings) on 4 vCPUs (AMD EPYC), summing to 55 s.", "Our DFT code, r²SCAN relaxation, 2 runs (4 atoms, 4 steps): 8 s (500 k-points) and 13 s (2,048 k-points) on 4 vCPUs (AMD EPYC).", "Our DFT code, r²SCAN single point with band energies (4 atoms, 500 k-points, bands at 85 k-points): 8 s on 4 vCPUs (AMD EPYC)."]}}